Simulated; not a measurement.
{"formula": "AgHg2AlSe4", "space_group": "I-42m", "property": "surface energy and band edges", "of": {"face": "(1 0 0)", "termination": "2 Se, with AgHg2Al at 1.41 Å beneath it as cut"}, "method": {"name": "r²SCAN+rVV10 on a slab", "program": "dft"}, "notes": ["The cut breaks 5.7 Ag–Se (2.64 Å) and 5.7 Hg–Se (2.66 Å) bonds per nm², for the two new faces together.", "The slab is bare and stoichiometric. A learned potential (PET-OMat) chose its cut and starting positions, from which r²SCAN+rVV10 relaxed it.", "The values leave out spin–orbit coupling.", "The remaining notes are on the crystal's structure and ground state.", "r²SCAN+rVV10 puts Cu's and Ag's filled d levels too high, so such a compound's gap is typically 0.6 to 1.1 eV too narrow, and can close."], "caution": "Some of these results are doubtful; see the notes after them.", "values": {"surface_energy_J_per_m2": null, "ionisation_energy_eV": null, "electron_affinity_eV": null}, "structure": {"cell": {"a": 6.065, "c": 11.549}, "sites": [["Ag", "2a", 0, 0, 0], ["Hg", "4d", 0, 0.5, 0.25], ["Al", "2b", 0, 0, 0.5], ["Se", "8i", 0.233, 0.233, 0.3857]], "relaxed_in": "r²SCAN+rVV10", "starting_structure": "a calculated one from the Alexandria database", "slab": {"atoms": 32, "thickness_A": 12.1, "surface_cell": {"a": 6.07, "b": 11.55, "gamma": 90.0}}}, "ground_state": {"method": "r²SCAN+rVV10", "program": "dft", "energy_above_hull_meV_per_atom": 17, "magnetic_order": "none"}, "notes_on_the_results": {"notes": ["More than 3.5 Å below the face, neighbouring atoms move 0.5 Å against each other as the slab relaxes, so it may no longer be a piece of this crystal. So its figures are unreliable, and none is given as a value."], "on_the_method": {"known_error": "None applies, since it gives no value."}}, "run_times": {"this_property": ["The learned potential PET-OMat, first guess at the structure, which DFT may not use (8 atoms): 15 s on 4 vCPUs (Intel Xeon).", "The learned potential PET-OMat, screening and relaxations of candidate slabs, 3 runs (at most 128 atoms): from 78 s (1 face) to 3.3 min (13 faces) on 16 vCPUs, summing to 6.1 min.", "r²SCAN+rVV10 relaxation in a fixed cell, 4 runs (cell with vacuum): from 24 s (32 atoms, 16 k-points, 2 steps) to 2.0 min (48 atoms, 8 k-points, 11 steps) on 16 vCPUs (AMD EPYC), summing to 4.2 min.", "r²SCAN+rVV10 single point, 4 runs (cell with vacuum): from 20 s (24 atoms, 25 k-points) to 47 s (48 atoms, 15 k-points) on 16 vCPUs (AMD EPYC), summing to 1.9 min.", "r²SCAN+rVV10 single point, 4 runs: from 23 s (8 atoms, 150 k-points) to 64 s (16 atoms, 105 k-points) on 4 vCPUs (AMD EPYC), summing to 2.5 min.", "r²SCAN+rVV10 single point with band energies (32 atoms, 25 k-points, bands at 16 k-points, cell with vacuum): 40 s on 16 vCPUs (AMD EPYC).", "r²SCAN+rVV10 single point with band energies, 2 runs (8 atoms, bands at 1 k-point): 9 s (75 k-points) and 12 s (5×5×5 k-mesh) on 4 vCPUs (AMD EPYC).", "HSE06 single point with band energies (8 atoms, 75 k-points, bands at 2 k-points): 49 s on 16 vCPUs (AMD EPYC).", "HSE06 single point, 2 runs: 36 s (8 atoms, 75 k-points) and 7.7 min (24 atoms, 9 k-points, cell with vacuum) on 16 vCPUs (AMD EPYC).", "Together these used 6.1 vCPU-hours.", "These runs were for 3 cuts of its faces together."]}}